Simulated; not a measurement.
{"formula": "Zr2CrIn", "space_group": "P4/mmm", "property": "magnetocrystalline anisotropy and orbital moments", "method": {"name": "r²SCAN with spin–orbit coupling, in the projected form, by second variation, summed by tetrahedra", "program": "dft", "known_error": "On 20 ferromagnetic metals in our tests, given their measured structures and orders, it had the measured easy direction for 16 and the anisotropy constant within a factor of two for 10, but another order can reverse its sign. r²SCAN has no unique form for spins that can tilt. On 60 random magnets with small cells, in the DFT code but with smearing, older PAW data and coarser k-meshes, the spin–orbit part in its multicollinear form, which we trust less, differed from the projected form's by a median of 21%, and had the other sign for 6. In the projected form, second variation came within 10% of self-consistent runs for 56 of the 58 of those that had both."}, "notes": ["The anisotropy is for 0 K, and includes the dipolar energy. We haven't tested the orbital moments against measurements.", "The remaining notes are on the crystal's structure and ground state.", "r²SCAN puts the magnetic metals Cr, Fe and Co too low in energy beside many of their compounds, so one that has been made can seem unstable, most of all where that element is among its competing phases.", "r²SCAN can give a metal moments that are too large, or that the real one lacks, and can choose the wrong order."], "structure": {"cell": {"a": 3.356, "c": 7.049}, "sites": [["Zr", "2g", 0, 0, 0.2197], ["Cr", "1c", 0.5, 0.5, 0], ["In", "1d", 0.5, 0.5, 0.5]], "relaxed_in": "r²SCAN", "starting_structure": "a calculated one from the Alexandria database"}, "values": {"anisotropy_constant_MJ_per_m3": 0.17, "anisotropy_energy_meV_per_magnetic_atom": 0.083, "easy_axis": "c", "direction_is_clear_of_the_k_point_error": true, "spin_magnetisation_T": 0.11, "orbital_moments_μB": {"spins along c": {"Zr": -0.011, "Cr": -0.016}, "spins along a": {"Zr": -0.014, "Cr": -0.013}}}, "ground_state": {"method": "r²SCAN", "program": "dft", "energy_above_hull_meV_per_atom": 185, "magnetic_order": "ferromagnetic"}, "notes_on_the_results": {"notes": ["Spin–orbit coupling is added to the collinear state by second variation. In r²SCAN the spin moments within atomic spheres are Zr −0.30, Cr 1.66 μB. The magnetic atoms are taken to be those of Cr.", "The easy axis is c. Spins at right angles to it, along a, cost 0.083 meV per magnetic atom more, so K = 0.167 MJ/m³, to within about 0.013 from the k-points and how they are summed.", "In meV per magnetic atom, the energy along a less that along c is made of +0.099 from spin–orbit coupling in second variation with smearing, −0.009 from removing the smearing and −0.008 from the dipolar fields between the atoms (without a sample's shape). Half the change in each element's spin–orbit energy is Zr −0.021, Cr +0.064, In +0.060. That splits what two elements cause together equally between them, and would add up to the first part if second order were exact.", "Orbital moments are means over a site's atoms, projected on orthogonalised (Löwdin) atomic orbitals, in second variation, and positive where parallel to the atom's spin.", "The anisotropy field 2|K|/M would be 3.97 T and the hardness 4.33, but no field, magnetic hardness or energy product is given as a value where μ₀M is under 0.2 T.", "The dipolar part is summed over the spin density of the run without spin–orbit coupling. It leaves out each atom's field on itself, taking an atom to be all the points that lie nearest to it. With touching spheres as the atoms, it would be −0.006 meV per magnetic atom, in place of −0.008.", "In its projected form, r²SCAN sees the spin density only along the direction that is being tested, so a tilt of the spins away from that direction has no exchange field.", "The finest k-mesh has 3,888 points. The directions' energies are summed on it by tetrahedra, which have no smearing but converge more slowly with the k-mesh. The density, the spin and orbital moments and the elements' shares have a Gaussian smearing of 0.1 eV. The PAW data and the cutoff, of 528 eV, are the defaults of the DFT code."]}, "run_times": {"this_property": ["r²SCAN single point (4 atoms, 486 k-points, spin-polarised): 11 s on 4 vCPUs (Intel Xeon).", "NumPy and SciPy, dipolar sum over the spin density: 1 s on 4 vCPUs (Intel Xeon).", "r²SCAN single point with force-theorem magnetic anisotropy, continued from the converged state (4 atoms, 486 k-points, 3,888-point k-mesh for the non-self-consistent bands, spin-polarised): 74 s on 4 vCPUs (Intel Xeon).", "Together these used 5.7 vCPU-minutes."]}}